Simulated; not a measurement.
{"material": "LaAl₀.₅Y₀.₅O₃/KNbO₃ on LaAl₀.₅Y₀.₅O₃(001)", "family": "junctions of perovskite oxides", "design": {"substrate": "LaAl0.5Y0.5O3", "face": "001", "first": "LaAl0.5Y0.5O3", "second": "KNbO3"}, "junction": "LaAl₀.₅Y₀.₅O₃/KNbO₃ on LaAl₀.₅Y₀.₅O₃(001)", "structure": "perovskite", "substrate": "LaAl₀.₅Y₀.₅O₃", "face": "(001)", "method": {"program": "dft", "version": "0.2.0 for most permittivities and relaxations of superlattices", "settings": "PAW at 520 eV. Each layer is relaxed in r²SCAN as a strained bulk crystal. Its band edges are those of a dielectric-dependent hybrid, which is PBE0 with its share of exact exchange set once to the inverse of the layer's electronic permittivity in r²SCAN. r²SCAN adds the shifts from a finer k-mesh and from spin–orbit coupling. The potentials at the atoms of an r²SCAN superlattice line up the two layers, whose middles are held while the interfaces relax, and the barriers are the mean of its two interfaces'."}, "check_against_measurements": {"summary": "The barrier for holes was compared with five measured junctions (Schafranek et al., 2011; Treske et al., 2015; Baniecki et al., 2017; Kim et al., 2019; Hoffmann et al., 2026), which are too few for a verdict. Two of the five are photoemission values that their authors think 0.3 and 0.4 eV too small, and two more junctions were left out since laboratories disagree. Its mean error was 0.58 eV in a value, more than the measured values' mean size of 0.34 eV, and 0.43 eV in a change between two junctions, which beats predicting no change (0.73 eV) only through one of the five. Two barriers calculated as 1.1 eV were measured as 0.16 and 0.30 eV, and one calculated as −0.54 eV as 0.15 eV. HSE06, which hadn't been chosen beforehand, did better on the same five, with 0.37 eV in a value and 0.16 eV in a change. The barrier for electrons did worse than predicting no change, with a mean error of 1.2 eV on six junctions, whose values were derived from valence offsets and gaps, or from tunnelling fits that their authors call underestimates (Kim et al., 2017 and 2019; Cho et al., 2021). Alloys and the gaps are unchecked.", "properties": {"barrier for holes": {"bar": "missed, with too few cases, an error in a change of 0.43 eV, against a bar of 0.35 and 0.73 for predicting no change, and an error in a value of 0.58 eV, against a bar of 0.17", "least_change_taken_as_resolved": "0.75 eV"}}, "failed": {"barrier for electrons": "an error in a change of 0.83 eV, against a bar of 0.13 and 0.27 for predicting no change"}}, "warnings": "An alloy is one small ordered cell, the interfaces are undoped, and the atoms don't vibrate. Whether a layer could be grown, or would relax its strain, separate or take another structure, is untested. Each bulk layer keeps a centre of inversion, so a ferroelectric is calculated unpolarised. The superlattice's free planes can polarise. In five junctions with a titanate, barring their moves in the plane changed the r²SCAN line-up by up to 0.05 eV. Relaxed in the DFT code's r²SCAN, eleven alloys' lattice constants lay from 0.1% below to 0.8% above the interpolated ones, so an alloy's strains can be out by that much. Two B cations in equal amounts are in rock-salt order, whose gap may be far from a random alloy's. The layers share an AO plane at one interface and a BO₂ plane at the other, and the barriers are the mean of the two. Those planes leave no charge even where the cations' valences differ, so any electron gas is left out.", "definitions": "The barrier for electrons is the second layer's conduction edge less the first's, and that for holes is the first's valence edge less the second's. Of the four methods, the last is the result, and the only one that the check against measurements speaks of. The substrate only sets the lattice in the plane. Strain is positive under tension, against a lattice that in an alloy is interpolated linearly between calculated ones.", "barriers_from_the_first_layer_into_the_second_eV": {"r²SCAN": {"electrons": -3.106, "holes": 0.15}, "HSE06": {"electrons": -3.484, "holes": 0.111}, "dielectric-dependent hybrid": {"electrons": -3.615, "holes": -0.207}, "that hybrid with spin–orbit coupling": {"electrons": -3.65, "holes": -0.207}}, "calculated_alignment": "straddling (type I)", "layers": [{"material": "LaAl₀.₅Y₀.₅O₃", "is_an_ordered_model_of_an_alloy": true, "strains_along_the_cell_vectors_in_the_plane_percent": [0.0, 0.0], "principal_strains_in_the_plane_percent": [0.0, 0.0], "strain_along_the_growth_percent": 0.64, "mean_bonds_A": {"Al–O": 1.939, "Y–O": 2.225}, "mean_B_O_B_angles_degrees": {"in the plane": 151.0, "across the plane": 149.4}, "electronic_permittivity_r2scan": 4.36, "share_of_exact_exchange": 0.229, "orbitals_of_the_edges_r2scan": {"valence": {"O 2p": 0.945, "La 5p": 0.025, "La 5d": 0.02, "La 4f": 0.007}, "conduction": {"O 2s": 0.015, "O 2p": 0.042, "Al 3p": 0.011, "Y 4d": 0.195, "La 5d": 0.215, "La 4f": 0.52}}, "gap_eV": {"r²SCAN": 4.87, "HSE06": 6.164, "dielectric-dependent hybrid": 6.72, "that hybrid with spin–orbit coupling": 6.715}, "structure_before_relaxing_A": {"symbols": ["O", "O", "O", "O", "O", "O", "O", "O", "O", "O", "O", "O", "Al", "Y", "Y", "Al", "La", "La", "La", "La"], "cell": [[5.682, 0.0, 0.0], [0.0, 5.682, 0.0], [0.0, 0.0, 8.035]], "positions": [[1.27845, 1.56255, -0.200889], [4.11945, 1.27845, 0.200889], [1.56255, 4.40355, -0.200889], [4.40355, 4.11945, 0.200889], [0.28408, 0.0, 2.00875], [2.55692, 2.841, 2.00875], [1.27845, 1.56255, 4.218389], [4.11945, 1.27845, 3.816611], [1.56255, 4.40355, 4.218389], [4.40355, 4.11945, 3.816611], [-0.28408, 0.0, 6.02625], [3.12508, 2.841, 6.02625], [0.0, 0.0, 0.0], [2.841, 2.841, 0.0], [0.0, 0.0, 4.0175], [2.841, 2.841, 4.0175], [2.841, 0.0, 2.00875], [0.0, 2.841, 2.00875], [2.841, 0.0, 6.02625], [0.0, 2.841, 6.02625]]}, "structure_after_relaxing_A": {"symbols": ["O", "O", "O", "O", "O", "O", "O", "O", "O", "O", "O", "O", "Al", "Y", "Y", "Al", "La", "La", "La", "La"], "cell": [[5.682, 0.0, 0.0], [0.0, 5.682, 0.0], [0.118556, 0.0, 8.086166]], "positions": [[1.193443, 1.559002, 7.672832], [4.166376, 1.106721, 0.404874], [1.63418, 4.575279, 7.681292], [4.607113, 4.122998, 0.413333], [0.559609, 0.141119, 1.871269], [2.340669, 2.982119, 2.171814], [1.384654, 1.734279, 4.447956], [3.975165, 1.281998, 3.629749], [1.825391, 4.400002, 4.456416], [4.415902, 3.947721, 3.638209], [5.240947, -0.141119, 6.214897], [3.459887, 2.699881, 5.914352], [-0.0, 0.0, -0.0], [2.841, 2.841, 0.0], [0.059278, 0.0, 4.043083], [2.900278, 2.841, 4.043083], [2.93292, -0.202422, 2.039759], [-0.032642, 2.638578, 2.003324], [2.867636, 0.202422, 6.046407], [0.151198, 3.043422, 6.082842]]}}, {"material": "KNbO₃", "is_an_ordered_model_of_an_alloy": false, "strains_along_the_cell_vectors_in_the_plane_percent": [0.53, 0.53], "principal_strains_in_the_plane_percent": [0.53, 0.53], "strain_along_the_growth_percent": -0.2, "mean_bonds_A": {"Nb–O": 2.004}, "mean_B_O_B_angles_degrees": {"in the plane": 180.0, "across the plane": 180.0}, "electronic_permittivity_r2scan": 5.76, "share_of_exact_exchange": 0.174, "orbitals_of_the_edges_r2scan": {"valence": {"O 2p": 1.0}, "conduction": {"Nb 4d": 1.0}}, "gap_eV": {"r²SCAN": 1.914, "HSE06": 2.791, "dielectric-dependent hybrid": 2.898, "that hybrid with spin–orbit coupling": 2.857}, "structure_before_relaxing_A": {"symbols": ["O", "O", "O", "O", "O", "O", "O", "O", "O", "O", "O", "O", "Nb", "Nb", "Nb", "Nb", "K", "K", "K", "K"], "cell": [[5.682, 0.0, 0.0], [0.0, 5.682, 0.0], [0.0, 0.0, 7.966655]], "positions": [[1.27845, 1.56255, -0.199195], [4.11945, 1.27845, 0.199195], [1.56255, 4.40355, -0.199195], [4.40355, 4.11945, 0.199195], [0.28406, 0.0, 1.991664], [2.55694, 2.841, 1.991664], [1.27845, 1.56255, 4.182522], [4.11945, 1.27845, 3.784133], [1.56255, 4.40355, 4.182522], [4.40355, 4.11945, 3.784133], [-0.28406, 0.0, 5.974992], [3.12506, 2.841, 5.974992], [0.0, 0.0, 0.0], [2.841, 2.841, 0.0], [0.0, 0.0, 3.983328], [2.841, 2.841, 3.983328], [2.841, 0.0, 1.991664], [0.0, 2.841, 1.991664], [2.841, 0.0, 5.974992], [0.0, 2.841, 5.974992]]}, "structure_after_relaxing_A": {"symbols": ["O", "O", "O", "O", "O", "O", "O", "O", "O", "O", "O", "O", "Nb", "Nb", "Nb", "Nb", "K", "K", "K", "K"], "cell": [[5.682, 0.0, 0.0], [0.0, 5.682, 0.0], [0.0, 0.0, 7.976336]], "positions": [[1.420505, 1.420508, 7.976317], [4.261505, 1.420492, 1.8e-05], [1.420495, 4.261508, 7.976317], [4.261495, 4.261492, 1.8e-05], [1.7e-05, -5e-06, 1.994084], [2.840983, 2.840995, 1.994084], [1.420505, 1.420508, 3.988186], [4.261505, 1.420492, 3.98815], [1.420495, 4.261508, 3.988186], [4.261495, 4.261492, 3.98815], [5.681983, 5e-06, 5.982252], [2.841017, 2.841005, 5.982252], [0.0, 0.0, 0.0], [2.841, 2.841, 0.0], [0.0, 0.0, 3.988168], [2.841, 2.841, 3.988168], [2.840975, -9e-06, 1.994084], [2.5e-05, 2.840991, 1.994084], [2.841025, 9e-06, 5.982252], [-2.5e-05, 2.841009, 5.982252]]}}], "superlattice": {"thicknesses_A": {"KNbO₃": 21.9, "LaAl₀.₅Y₀.₅O₃": 26.3}, "atoms_held": [1, 3, 6, 8, 11, 14, 17, 20, 23, 26, 29, 31, 34, 36, 39, 42, 45, 48, 51, 53, 56, 59, 63, 66, 70, 73, 76, 79, 82, 85, 89, 92, 95, 98, 102, 105, 108, 111, 115, 118], "structure_before_relaxing_A": {"symbols": ["O", "O", "O", "O", "O", "O", "O", "O", "O", "O", "O", "O", "O", "O", "O", "O", "O", "O", "O", "O", "O", "O", "O", "O", "O", "O", "O", "O", "O", "O", "O", "O", "O", "Nb", "Nb", "Nb", "Nb", "Nb", "Nb", "Nb", "Nb", "Nb", "Nb", "Nb", "K", "K", "K", "K", "K", "K", "K", "K", "K", "K", "K", "O", "O", "O", "O", "O", "O", "O", "O", "O", "O", "O", "O", "O", "O", "O", "O", "O", "O", "O", "O", "O", "O", "O", "O", "O", "O", "O", "O", "O", "O", "O", "O", "O", "O", "O", "O", "O", "O", "O", "Al", "Al", "Al", "Y", "Y", "Y", "Y", "Y", "Y", "Y", "Al", "Al", "Al", "La", "La", "La", "La", "La", "La", "La", "La", "La", "La", "La", "La", "La"], "cell": [[5.682, 0.0, 0.0], [0.0, 5.682, 0.0], [0.385307, 0.0, 48.214963]], "positions": [[1.805812, 1.420508, 48.214945], [1.420505, 1.420508, 7.976317], [1.420505, 1.420508, 15.952653], [4.261505, 1.420492, 7.976354], [4.261505, 1.420492, 15.95269], [1.805802, 4.261508, 48.214945], [1.420495, 4.261508, 7.976317], [1.420495, 4.261508, 15.952653], [4.261495, 4.261492, 7.976354], [4.261495, 4.261492, 15.95269], [5.682017, 5.681995, 1.994084], [5.682017, 5.681995, 9.97042], [5.682017, 5.681995, 17.946756], [2.840983, 2.840995, 1.994084], [2.840983, 2.840995, 9.97042], [2.840983, 2.840995, 17.946756], [1.420505, 1.420508, 3.988186], [1.420505, 1.420508, 11.964522], [1.420505, 1.420508, 19.940858], [4.261505, 1.420492, 3.98815], [4.261505, 1.420492, 11.964486], [4.261505, 1.420492, 19.940822], [1.420495, 4.261508, 3.988186], [1.420495, 4.261508, 11.964522], [1.420495, 4.261508, 19.940858], [4.261495, 4.261492, 3.98815], [4.261495, 4.261492, 11.964486], [4.261495, 4.261492, 19.940822], [5.681983, 5e-06, 5.982252], [5.681983, 5e-06, 13.958588], [2.841017, 2.841005, 5.982252], [2.841017, 2.841005, 13.958588], [2.841017, 2.841005, 21.934924], [0.0, 0.0, 0.0], [5.682, 0.0, 7.976336], [5.682, 0.0, 15.952672], [2.841, 2.841, 7.976336], [2.841, 2.841, 15.952672], [5.682, 0.0, 3.988168], [5.682, 0.0, 11.964504], [5.682, 0.0, 19.94084], [2.841, 2.841, 3.988168], [2.841, 2.841, 11.964504], [2.841, 2.841, 19.94084], [2.840975, 5.681991, 1.994084], [2.840975, 5.681991, 9.97042], [2.840975, 5.681991, 17.946756], [5.682025, 2.840991, 1.994084], [5.682025, 2.840991, 9.97042], [5.682025, 2.840991, 17.946756], [2.841025, 9e-06, 5.982252], [2.841025, 9e-06, 13.958588], [5.681975, 2.841009, 5.982252], [5.681975, 2.841009, 13.958588], [5.681975, 2.841009, 21.934924], [1.104526, 1.559002, 23.543132], [1.223082, 1.559002, 31.629298], [1.341638, 1.559002, 39.715464], [4.196015, 1.106721, 24.36134], [4.314571, 1.106721, 32.447506], [4.433127, 1.106721, 40.533672], [4.166376, 1.106721, 0.404874], [1.545263, 4.575279, 23.551592], [1.663819, 4.575279, 31.637758], [1.782375, 4.575279, 39.723924], [4.636752, 4.122998, 24.369799], [4.755308, 4.122998, 32.455965], [4.873864, 4.122998, 40.542131], [4.607113, 4.122998, 0.413333], [0.589248, 0.141119, 25.827735], [0.707804, 0.141119, 33.913901], [0.82636, 0.141119, 42.000067], [2.370308, 2.982119, 26.12828], [2.488864, 2.982119, 34.214446], [2.60742, 2.982119, 42.300612], [1.414293, 1.734279, 28.404422], [1.532849, 1.734279, 36.490588], [1.651405, 1.734279, 44.576754], [4.004804, 1.281998, 27.586215], [4.12336, 1.281998, 35.672381], [4.241916, 1.281998, 43.758547], [1.85503, 4.400002, 28.412882], [1.973586, 4.400002, 36.499048], [2.092142, 4.400002, 44.585214], [4.445541, 3.947721, 27.594675], [4.564097, 3.947721, 35.680841], [4.682653, 3.947721, 43.767007], [5.15203, 5.540881, 22.085197], [5.270586, 5.540881, 30.171363], [5.389142, 5.540881, 38.257529], [5.507698, 5.540881, 46.343695], [3.489526, 2.699881, 29.870818], [3.608082, 2.699881, 37.956984], [3.726638, 2.699881, 46.04315], [5.711639, 0.0, 23.956466], [5.830195, 0.0, 32.042632], [5.948751, 0.0, 40.128798], [2.870639, 2.841, 23.956466], [2.989195, 2.841, 32.042632], [3.107751, 2.841, 40.128798], [2.841, 2.841, 0.0], [5.770917, 0.0, 27.999549], [5.889473, 0.0, 36.085715], [6.008029, 0.0, 44.171881], [2.929917, 2.841, 27.999549], [3.048473, 2.841, 36.085715], [3.167029, 2.841, 44.171881], [2.962559, 5.479578, 25.996225], [3.081115, 5.479578, 34.082391], [3.199671, 5.479578, 42.168557], [5.678997, 2.638578, 25.95979], [5.797553, 2.638578, 34.045956], [5.916109, 2.638578, 42.132122], [2.778719, 0.202422, 21.916707], [2.897275, 0.202422, 30.002873], [3.015831, 0.202422, 38.089039], [3.134387, 0.202422, 46.175205], [5.862837, 3.043422, 30.039308], [5.981393, 3.043422, 38.125474], [0.417949, 3.043422, 46.21164]]}, "structure_after_relaxing_A": {"symbols": ["O", "O", "O", "O", "O", "O", "O", "O", "O", "O", "O", "O", "O", "O", "O", "O", "O", "O", "O", "O", "O", "O", "O", "O", "O", "O", "O", "O", "O", "O", "O", "O", "O", "Nb", "Nb", "Nb", "Nb", "Nb", "Nb", "Nb", "Nb", "Nb", "Nb", "Nb", "K", "K", "K", "K", "K", "K", "K", "K", "K", "K", "K", "O", "O", "O", "O", "O", "O", "O", "O", "O", "O", "O", "O", "O", "O", "O", "O", "O", "O", "O", "O", "O", "O", "O", "O", "O", "O", "O", "O", "O", "O", "O", "O", "O", "O", "O", "O", "O", "O", "O", "Al", "Al", "Al", "Y", "Y", "Y", "Y", "Y", "Y", "Y", "Al", "Al", "Al", "La", "La", "La", "La", "La", "La", "La", "La", "La", "La", "La", "La", "La"], "cell": [[5.682, 0.0, 0.0], [0.0, 5.682, 0.0], [0.385307, 0.0, 48.214963]], "positions": [[1.458338, 1.532701, 47.698081], [1.420505, 1.420508, 7.976317], [1.379015, 1.414549, 15.933639], [4.261505, 1.420492, 7.976354], [4.218133, 1.429012, 15.97337], [1.899359, 4.568822, 47.658698], [1.420495, 4.261508, 7.976317], [1.384188, 4.258803, 15.927357], [4.261495, 4.261492, 7.976354], [4.213125, 4.248609, 15.973018], [5.797049, 5.70546, 1.95671], [5.682017, 5.681995, 9.97042], [5.723155, 5.649899, 17.93737], [2.675184, 2.855665, 2.154313], [2.840983, 2.840995, 9.97042], [2.731041, 2.820777, 17.94078], [1.389863, 1.392182, 4.074314], [1.420505, 1.420508, 11.964522], [1.418957, 1.361134, 20.081554], [4.24628, 1.415852, 3.993997], [4.261505, 1.420492, 11.964486], [4.219053, 1.359362, 19.804734], [1.377657, 4.27492, 4.0717], [1.420495, 4.261508, 11.964522], [1.487174, 4.305761, 20.119209], [4.246506, 4.262465, 3.99524], [4.261495, 4.261492, 11.964486], [4.261001, 4.22922, 19.855933], [5.64527, 0.000105, 5.999551], [5.681983, 5e-06, 13.958588], [2.822047, 2.842885, 6.020889], [2.841017, 2.841005, 13.958588], [3.06228, 2.66001, 21.786939], [-0.100291, -0.004667, 0.021753], [5.682, 0.0, 7.976336], [5.815017, 0.000366, 15.972424], [2.841, 2.841, 7.976336], [2.959191, 2.843454, 15.927481], [5.821672, -0.005515, 4.049995], [5.682, 0.0, 11.964504], [5.621744, 0.125432, 19.994571], [2.98195, 2.835858, 4.011957], [2.841, 2.841, 11.964504], [2.84685, 2.977863, 19.897616], [2.863616, 5.663816, 2.108804], [2.840975, 5.681991, 9.97042], [2.851475, 5.711664, 17.908069], [5.701652, 2.811212, 2.104939], [5.682025, 2.840991, 9.97042], [5.703264, 2.861165, 17.925301], [2.875114, -0.002565, 6.023708], [2.841025, 9e-06, 13.958588], [5.711553, 2.838715, 6.025821], [5.681975, 2.841009, 13.958588], [5.714091, 2.939852, 22.020617], [1.303204, 1.418419, 23.710492], [1.223082, 1.559002, 31.629298], [1.346822, 1.557431, 39.687407], [4.294042, 1.128709, 24.277262], [4.314571, 1.106721, 32.447506], [4.433461, 1.10952, 40.494466], [3.98683, 1.017074, -0.00494], [1.634173, 4.596749, 23.658362], [1.663819, 4.575279, 31.637758], [1.780498, 4.568546, 39.700662], [4.641021, 4.210453, 24.368851], [4.755308, 4.122998, 32.455965], [4.867665, 4.125182, 40.508306], [4.678719, 3.973101, 0.019451], [0.588487, 0.107681, 25.897917], [0.707804, 0.141119, 33.913901], [0.828777, 0.141083, 41.913851], [2.400881, 3.002604, 26.148417], [2.488864, 2.982119, 34.214446], [2.607696, 2.976729, 42.242809], [1.432103, 1.753005, 28.410874], [1.532849, 1.734279, 36.490588], [1.631901, 1.730375, 44.464377], [4.024985, 1.303885, 27.580543], [4.12336, 1.281998, 35.672381], [4.231716, 1.278617, 43.698493], [1.875375, 4.416918, 28.427974], [1.973586, 4.400002, 36.499048], [2.079386, 4.402923, 44.461937], [4.473146, 3.955827, 27.60386], [4.564097, 3.947721, 35.680841], [4.683711, 3.931466, 43.70669], [5.376303, 5.669178, 21.884658], [5.270232, 5.544825, 30.188193], [5.389142, 5.540881, 38.257529], [5.521986, 5.550396, 46.16036], [3.504123, 2.706597, 29.877461], [3.608082, 2.699881, 37.956984], [3.661494, 2.711047, 45.95976], [5.813755, -0.004658, 24.06533], [5.830195, 0.0, 32.042632], [5.946191, 0.000504, 40.087279], [2.905815, 2.849521, 23.999074], [2.989195, 2.841, 32.042632], [3.108992, 2.839575, 40.09589], [2.801617, 2.886428, -0.020797], [5.780234, 0.020039, 28.027704], [5.889473, 0.0, 36.085715], [6.012308, -0.007397, 44.042429], [2.953775, 2.859922, 28.010439], [3.048473, 2.841, 36.085715], [3.143891, 2.848189, 44.094711], [2.982045, 5.520449, 25.984757], [3.081115, 5.479578, 34.082391], [3.192091, 5.47578, 42.1044], [5.719607, 2.684626, 25.951365], [5.797553, 2.638578, 34.045956], [5.920925, 2.637352, 42.071683], [2.749753, 0.183557, 22.0794], [2.903172, 0.20917, 30.011021], [3.015831, 0.202422, 38.089039], [3.134221, 0.243293, 46.044133], [5.871111, 3.05439, 30.038262], [5.981393, 3.043422, 38.125474], [0.346758, 3.034228, 46.070603]]}}, "run_times": ["r²SCAN relaxation of a strained layer in the DFT code, 4 runs (20 atoms): 23 to 107 s each on 16 vCPUs (AMD EPYC).", "r²SCAN bands and permittivity of a strained layer in the DFT code, 2 runs (20 atoms): 46 to 86 s each on 16 vCPUs (AMD EPYC, Intel Xeon).", "r²SCAN, HSE06, dielectric-dependent hybrid and spin–orbit levels of a strained layer in the DFT code, 2 runs (20 atoms): 61 to 128 s each on 16 vCPUs (AMD EPYC).", "r²SCAN relaxation of the superlattice (120 atoms): 242 s on 16 vCPUs (AMD EPYC)."]}